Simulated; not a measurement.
{"formula": "La8GaGe2", "space_group": "C2/m", "property": "orbital make-up of the electronic states", "method": {"name": "r²SCAN, with Löwdin's projections of the states", "program": "our DFT code", "known_error": "In our tests on 61 crystals, our DFT code and VASP agreed within 0.05 eV on a centre and 1 point on a share nine times in ten, but another choice of orbitals often changes a share by 10 to 60% of itself, and typically moves a centre by 0.1 eV, or by 0.3 for an early metal's d and 0.7 for a metal's p."}, "notes": ["Our DFT code projects the states on free atoms' orbitals, made orthogonal by Löwdin's method, and our own script averages over energy, so counts and shares are approximate.", "A shell's centre is the mean energy of the middle 80% of its filled states, over all its element's atoms, and its marks are the means around their 10% and 90% points. Its count includes its share of the bonds, so a formally empty shell has one too.", "Energies are from the Fermi level, and states are counted down to −12 eV, or −17 for La 5d, Ga 4s, Ga 4p, Ge 4s and Ge 4p. A shell may have gaps between its marks, so its centre is a mean and needn't be a level. Weight in a distant band can pull a mark far out, and the centre too.", "Densities of states are of both spins, and are converged to about 5%, except beside narrow peaks and in dips. Those at the Fermi level are averaged over about 0.1 eV, so beside a steep edge they take in its tail.", "The rest of the states lies in shells that aren't named, such as most elements' outer s, or in no orbital, as between the atoms. Most metals' empty p shells aren't projected on, so their neighbours' counts and shares take in part of that weight.", "The d shell of La is wide enough to take in part of the neighbours' states, so its weight in the filled states and at the Fermi level can be too high.", "The f shell of La is empty in the free atom, so its count is mixed in from other states, and its weight in the filled states and at the Fermi level depends much on the projection."], "caution": "The crystal's structure or ground state is in some doubt; see the notes after the results.", "values": {"filled_shells": {"La 5d": {"electrons_per_atom": 2.3, "centre_eV": -1.35, "lower_mark_eV": -4.1, "upper_mark_eV": -0.2}, "La 4f": {"electrons_per_atom": 0.1, "centre_eV": -0.97, "lower_mark_eV": -2.7, "upper_mark_eV": -0.1}, "Ga 4s": {"electrons_per_atom": 1.2, "centre_eV": -5.91, "lower_mark_eV": -6.0, "upper_mark_eV": -5.3}, "Ga 4p": {"electrons_per_atom": 2.1, "centre_eV": -1.38, "lower_mark_eV": -2.3, "upper_mark_eV": -0.5}, "Ge 4s": {"electrons_per_atom": 1.4, "centre_eV": -8.08, "lower_mark_eV": -8.2, "upper_mark_eV": -7.9}, "Ge 4p": {"electrons_per_atom": 2.8, "centre_eV": -2.04, "lower_mark_eV": -2.7, "upper_mark_eV": -1.0}}, "states_at_the_fermi_level_per_eV_per_atom": 0.88, "mean_states_per_eV_per_atom_in_ranges_from_the_fermi_level": {"−1.5 to 0 eV": 0.9, "−0.3 to 0 eV": 0.93, "0 to 0.3 eV": 0.9, "0 to 1.5 eV": 1.38}, "shares_at_the_fermi_level_percent": {"La 5d": 74, "La 4f": 9, "Ge 4p": 5, "Ga 4p": 3, "Ge 4s": 1, "the rest": 8}, "states_at_the_fermi_level_per_eV_per_atom_of_its_element": {"La 5d": 0.89, "La 4f": 0.11, "Ga 4s": 0.018, "Ga 4p": 0.33, "Ge 4s": 0.026, "Ge 4p": 0.22}}, "structure": {"cell": {"a": 18.684, "b": 4.896, "c": 7.916, "beta": 111}, "sites": [["La", "4i", 0.0852, 0, 0.4566], ["La", "4i", 0.1658, 0, 0.9645], ["La", "4i", 0.2935, 0, 0.6801], ["La", "4i", 0.4866, 0, 0.2351], ["Ga", "2a", 0, 0, 0], ["Ge", "4i", 0.3248, 0, 0.3053]], "relaxed_in": "r²SCAN", "starting_structure": "a calculated one from the Alexandria database"}, "ground_state": {"method": "r²SCAN", "program": "our DFT code", "energy_above_hull_meV_per_atom": 86, "magnetic_order": "ferromagnetic"}, "notes_on_the_results": {"notes": ["Within 1.5 eV of the Fermi level the density of states, per eV and atom and averaged over about 0.1 eV, is highest (2.27) at the upper end of that range. Within 1.5 eV of the Fermi level it is lowest (0.54) at the lower end of that range.", "The remaining notes are on the crystal's structure and ground state.", "DFT often gives a metal weak moments that the real one lacks, so this one's may not be real."]}, "run_times": {"this_property": ["Our DFT code, r²SCAN single point with density of states, 2 runs (11 atoms, 320 k-points, 1,764-point k-mesh for the density of states, spin-polarised): 19 to 22 min each on 16 vCPUs (AMD EPYC)."]}}